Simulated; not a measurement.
{"formula": "TaN", "space_group": "P-6m2", "property": "pair of antisites", "of": {"defect": "N and Ta on each other's sites", "charge": 0}, "method": {"name": "r²SCAN supercell, relaxed in a fixed cell", "program": "dft", "known_error": "It wasn't checked against measurement; in seven tests a larger cell changed it by up to 0.34 eV, and may change it by more where the two atoms aren't neighbours or leave their sites."}, "notes": ["Two nearby atoms of unlike elements, from among N and Ta, were exchanged in a supercell of 64 atoms that repeats every 9.7 Å, and all atoms were relaxed in the fixed cell.", "The values leave out spin–orbit coupling.", "The remaining notes are on the crystal's structure and ground state.", "A real form can lie above another if it is made at high pressure or temperature. DFT can also misrank two forms, as r²SCAN puts rutile above anatase, and hcp Co above bcc."], "values": {"energy_to_exchange_two_nearby_atoms_eV": 19.4}, "structure": {"cell": {"a": 2.936, "c": 2.885}, "sites": [["Ta", "1a", 0, 0, 0], ["N", "1d", "1/3", "2/3", 0.5]], "relaxed_in": "r²SCAN", "starting_structure": "a measured one from the Crystallography Open Database"}, "ground_state": {"method": "r²SCAN", "program": "dft", "energy_above_hull_meV_per_atom": 22, "magnetic_order": "none"}, "notes_on_the_results": {"notes": ["The cheapest pair that stays exchanged is N–Ta (3.68 Å), whose exchange takes 19.40 eV.", "The mean distance to the atoms that were nearest to each site goes from 2.23 to 2.50 Å with Ta on N's site (6 Ta, which end at 2.33 to 2.81 Å) and from 2.23 to 2.55 Å with N on Ta's site (6 N, which end at 1.39 to 3.17 Å). The distances that shorten by 0.4 Å or more, to under 3.6 Å, are 1 Ta–Ta from 3.68 to 2.94 Å, 5 N–Ta from 2.93 to 2.31 Å, 1 N–N from 2.23 to 1.39 Å, 2 N–Ta from 4.12 to 3.20 Å and 2 N–N from 3.68 to 3.11 Å. Besides, 1 N and 1 Ta move by 0.7 to 1.1 Å.", "A learned potential (PET-OMat) gave DFT its first guess. It also pushed the atoms around this pair to look for other minima, and the lowest that it reached in that way led DFT to the form that counts. Also relaxed: N–Ta (3.68 Å) from its first guess, 0.21 eV higher. That comparison is only on the relaxation's coarser k-points. N–Ta (2.23 Å) doesn't count, since on relaxing one of the two atoms goes back to its own site.", "The remaining notes are on the crystal's structure and ground state.", "The crystal lies 22 meV per atom above another structure of this formula, a measured one (COD 2106407) in space group P-62m."]}, "run_times": {"this_property": ["The learned potential PET-OMat, relaxations of a supercell with an antisite pair, 2 runs (64 atoms, 1 defect position): 37 to 39 s each on 16 vCPUs (AMD EPYC).", "r²SCAN relaxation in a fixed cell, 4 runs (64 atoms, 3×3×3 k-mesh): from 68 s (6 steps) to 2.8 min (16 steps) on 16 vCPUs, summing to 7.0 min.", "r²SCAN single point, 7 runs (64 atoms): from 82 s to 4.0 min (both of those: 3×3×3 k-mesh, spin-polarised) on 16 vCPUs, summing to 15 min.", "r²SCAN single point, 2 runs (2 atoms): 6 s (864 k-points) and 13 s (6,912 k-points) on 4 vCPUs.", "Together these used 6.2 vCPU-hours.", "Its runs, timed or not, include those on the perfect crystal."]}}